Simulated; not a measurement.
{"formula": "Ca2Pd4GeSb3", "space_group": "P-4m2", "property": "Bader charges", "method": {"name": "r²SCAN, with Bader's analysis of the density", "program": "our DFT code", "known_error": "In our tests on over 100 crystals, our DFT code's and VASP's mean charges of an element differed by 0.01 e in the median, and by about 0.3 e at most, in perchlorates, where our DFT code's match a calculation with all the electrons."}, "notes": ["Sites are numbered by element in the order of the structure's list, and are given only where an element's atoms differ by 0.05 e or more.", "A Bader charge is not an oxidation state: in a salt it's usually smaller, and in an alloy it also counts how the atoms share the space.", "Our own script averages the atoms' charges, and gives any maximum of the density on a bond between two like atoms of a non-metal or metalloid to those atoms.", "Electrons between the atoms, as in an electride, count as an atom's unless the density has a maximum there.", "The values leave out spin–orbit coupling."], "structure": {"cell": {"a": 4.463, "c": 10.861}, "sites": [["Ca", "2g", 0, 0.5, 0.2464], ["Pd", "1a", 0, 0, 0], ["Pd", "1b", 0.5, 0.5, 0], ["Pd", "2g", 0, 0.5, 0.627], ["Ge", "1c", 0.5, 0.5, 0.5], ["Sb", "1d", 0, 0, 0.5], ["Sb", "2g", 0, 0.5, 0.8653]], "relaxed_in": "r²SCAN", "starting_structure": "a calculated one from the Alexandria database"}, "values": {"mean_charges_e": {"Ca": 1.46, "Pd": -0.69, "Ge": 0.01, "Sb": -0.06}, "charges_of_unlike_sites_e": {"Pd1": -0.55, "Pd2": -0.56, "Pd3": -0.83, "Sb1": 0.09, "Sb2": -0.13}, "mean_basin_volumes_Å3": {"Ca": 14.9, "Pd": 22.2, "Ge": 20.4, "Sb": 25.7}}, "ground_state": {"method": "r²SCAN", "program": "our DFT code", "energy_above_hull_meV_per_atom": 45, "magnetic_order": "none"}, "run_times": {"this_property": ["Our DFT code, r²SCAN single point with Bader charges (10 atoms, 384 k-points): 49 s on 4 vCPUs (AMD EPYC)."]}}